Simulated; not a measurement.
{"formula": "Ca2VO4", "space_group": "Pbam", "property": "surface energy and band edges", "of": {"face": "(1 1 1)", "termination": "2 O, with CaO at 0.20 Å beneath it as cut"}, "method": {"name": "r²SCAN+U (U = 1 eV on V) on a slab, with HSE06 for the band edges that are marked so", "program": "dft", "known_error": "Magnets with a gap are untested, and on ten faces of other crystals ionisation energies were on average 0.8 eV too low in r²SCAN and 0.4 eV off in HSE06, and up to 1.7 and 1.1 too low. No slab in those tests had a U."}, "notes": ["The slab was started in the crystal's magnetic order, and no other was tried at the face.", "The band edges are the crystal's own, and leave out the face's states in the gap.", "The moments are sizes, for each element's outermost atoms, however deep those lie. Each is within a sphere whose radius is about 0.4 of its atom's shortest bond, so a change in that bond at the face changes the value by that alone.", "The cut breaks 16.0 Ca–O (2.32 to 2.61 Å) and 6.4 V–O (2.06 Å) bonds per nm², for the two new faces together.", "In the slab's middle, the orbitals that have a U started from the crystal's own filling. Near its faces they went on from a thinner slab's, which had started from that too. The free atoms were slightly shaken. The outer ions' other fillings weren't searched, and one may lie lower.", "The slab is bare and stoichiometric. A learned potential (PET-OMat) chose its cut and starting positions, from which r²SCAN+U relaxed it, with its middle held. A reconstruction may have been missed.", "The remaining notes are on the crystal's structure and ground state.", "r²SCAN+U can choose the wrong magnetic order, or give one to a crystal that really has none.", "A U can give moments to a compound with one d electron that really has none, as it does the metal SrVO₃, and VO₂, whose ions really pair."], "caution": "Some of these results are doubtful; see the notes after them.", "values": {"surface_energy_J_per_m2": 0.8, "ionisation_energy_eV": 3.9, "electron_affinity_eV": 2.32, "ionisation_energy_hse06_eV": 4.9, "electron_affinity_hse06_eV": 1.75, "gap_at_face_eV": 0.82, "filled_surface_states_above_valence_top_eV": 0.75, "tensile_surface_stress_averaged_over_directions_N_per_m": -0.1, "outer_atoms_move_out_from_slab_middle_A": {"O": {"least": -0.2, "greatest": 0.04}}, "moment_within_spheres_of_topmost_atoms_μB": {"V": 0.72}, "their_moment_within_spheres_in_the_crystal_μB": {"V": 0.8}}, "structure": {"cell": {"a": 5.657, "b": 9.229, "c": 3.188}, "sites": [["Ca", "4g", 0.0807, 0.3203, 0], ["V", "2b", 0, 0, 0.5], ["O", "4g", 0.2173, 0.0499, 0], ["O", "4h", 0.1223, 0.8149, 0.5]], "relaxed_in": "r²SCAN+U (U = 1 eV on V)", "starting_structure": "a calculated one from the Open Quantum Materials Database", "slab": {"atoms": 84, "thickness_A": 16.0, "surface_cell": {"a": 6.49, "b": 9.76, "gamma": 80.8}}}, "ground_state": {"method": "r²SCAN+U", "program": "dft", "energy_above_hull_meV_per_atom": 24, "magnetic_order": "ferromagnetic", "kind_of_order_is_decided_in_this_method": false}, "notes_on_the_results": {"notes": ["In HSE06 the crystal and the slab may have their open shells in different states, so its band edges are less sure.", "The surface stress isn't converged with thickness: a thinner slab gives -0.3 N/m.", "The remaining notes are on the crystal's structure and ground state.", "Another structure of this formula, one built by analogy with a form of Ca₂MnO₄, in space group I4_1/acd, lies 12 meV per atom below the crystal.", "The magnetic order is undecided, since the lowest states are too close to rank with confidence."]}, "run_times": {"this_property": ["The learned potential PET-OMat, first guess at the structure, which DFT may not use (14 atoms): 21 s on 4 vCPUs (AMD EPYC).", "The learned potential PET-OMat, screening and relaxations of candidate slabs, 3 runs (at most 96 atoms): from 45 s (1 face) to 7.1 min (14 faces) on 16 vCPUs (AMD EPYC), summing to 8.6 min.", "r²SCAN+U relaxation in a fixed cell, 10 runs (spin-polarised): from 20 s (14 atoms, 84 k-points, 6 steps) to 8.0 min (84 atoms, 12 k-points, cell with vacuum, 8 steps) on 16 vCPUs (AMD EPYC), summing to 21 min.", "r²SCAN+U single point, 4 runs (14 atoms, spin-polarised): from 11 s (84 k-points) to 46 s (195 k-points) on 4 vCPUs (AMD EPYC), summing to 92 s.", "r²SCAN+U single point, 9 runs (spin-polarised, cell with vacuum): from 20 s (28 atoms, 12 k-points) to 4.2 min (112 atoms, 9 k-points) on 16 vCPUs (AMD EPYC), summing to 15 min.", "r²SCAN+U single point with band energies, 3 runs (spin-polarised, cell with vacuum): from 4.0 min (42 atoms, 28 k-points, bands at 53 k-points) to 8.1 min (112 atoms, 9 k-points, bands at 17 k-points) on 16 vCPUs (AMD EPYC), summing to 18 min.", "r²SCAN+U single point with band energies (14 atoms, 48 k-points, bands at 1 k-point, spin-polarised): 13 s on 4 vCPUs (AMD EPYC).", "HSE06 single point with band energies (14 atoms, 48 k-points, bands at 1 k-point, spin-polarised): 43 s on 16 vCPUs (AMD EPYC).", "HSE06 single point (70 atoms, 4 k-points, spin-polarised, cell with vacuum): 64 min on 32 vCPUs (AMD EPYC).", "HSE06 single point, 2 runs (spin-polarised, cell with vacuum): 10 min (28 atoms, 12 k-points) and 90 min (56 atoms, 6 k-points) on 16 vCPUs (AMD EPYC).", "Together these used 78 vCPU-hours.", "These runs were for 3 cuts of its faces together."]}}